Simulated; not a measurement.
{"material": "amorphous Si₄O₅N₂", "defect": "Zr in place of Si", "method": "These results are calculated by density functional theory, in the hybrid HSE06 unless a key names another functional. The film is modelled by 6 periodic cells, with no surface, which were chosen from 32 for a low energy, a wide gap and few dangling bonds. First learned NEP potentials quenched them from the melt at about 4 K/ps and a chosen density, with springs against gas molecules, and the learned PET-MAD-S 1.6 annealed those. r²SCAN then aged each by keeping whichever of over 100 local disturbances lowered it, and r²SCAN+rVV10 relaxed it to zero stress. Plain r²SCAN then relaxed its atoms once more. Each site is a random Si atom of a cell. The film only relaxes about the defect, and isn't melted or annealed with it, so an impurity that was there during growth may be bonded otherwise. Our plane-wave PAW DFT code relaxed each charge at fixed volume and spin, first in r²SCAN (500 eV) from distorted starts and from the neighbouring charges' structures, and then in HSE06 (450 eV) from the best of those, at the k-point (¼, ¼, ¼), with Γ too for the band edges. Spin–orbit coupling and zero-point motion are left out. Charged cells have Kumagai and Oba's correction, and vertical levels that of Gake et al., both in our own code, with the film's dielectric constants from perturbation theory in r²SCAN, at Γ in one to three of its cells.", "known_error": "In our tests, mostly on vacancies, H and main-group guests in oxides and nitrides, a site's thermodynamic level in HSE06 moved by 0.05 eV in VASP at the same structures (root mean square), by 0.2 in a cell four times as large, and by 0.2 with 60% more starts, which moved a mean of six sites by 0.1. Most hardly moved, and a few by 1 eV or more. Those starts moved HSE06's vertical levels by 0.4 eV, and formation energies in both HSE06 and r²SCAN by 0.2, apart from two sites in Si₃N₄. Where we compared them, HSE06's gaps of such cells lay from about 1.5 eV under measured ones (SiO₂ and AlN) to about 1 over (Nb₂O₅), so whether a level near an edge is in a real film's gap isn't settled.", "check_against_measurements": "We found no measured level of an identified defect in an amorphous nitride. In HSE06, eleven vertical levels in amorphous oxides were 0.9 eV from measured absorption, photoemission and detrapping energies (root mean square), which misses our bar of 0.6, though an absorption also has the attraction that these leave out. The error in a change was 1.2 eV, against 2.1 for predicting none. HSE06's thermodynamic levels in two silicate glasses failed against redox potentials in melts: under 80% of pairs were in order, and changes were worse than predicting none. A melt compensates each charge and these cells don't, and the errors follow the defect's charge, by about 1 eV for each unit.", "warnings": ["Some of these results are doubtful; see the notes after them."], "definitions": "A level is the Fermi level at which two relaxed charges are equal in energy, whatever barrier lies between them. A vertical level keeps the atoms of its first charge, and has no attraction between electron and hole. Each method's edges are its own highest filled and lowest empty levels of the same cell with nothing added. They can be tail states, and they and the film's own traps can lie on the miscoordinated atoms that a fast quench leaves. U is the level at which a charge gains an electron less that at which it loses one. It is given only at sites where every carrier is on or beside the defect, and the spin on the Zr changes in both steps with no bond between anions made or broken, so its mean needn't be the difference of the mean levels. A carrier counts as spread if under about half of it lies in a sphere of 15 atoms' volume. So small a cell can't hold a shallow, hydrogen-like state. A state with no unpaired electron is spin-restricted. Each method has its own state of each charge, which is the lowest that it found, except that one with a spread carrier has to be 0.7 eV lower to count, and one with a carrier trapped elsewhere 0.5 eV. Charges that weren't tried can be lower, as the film itself can trap further carriers. A bond is any contact within 0.45 Å of the covalent radii's sum that no third atom bridges at over 80°. Formation energies have the Fermi level at the method's own valence edge, and exchange atoms with ω-Zr and Si. They leave out what the glass itself gained, where undoing the defect shows a gain. If the Zr held all the change, its formal valence would be the charge plus 4. An atom's spin or share is that in its Voronoi cell.", "charges_tried": ["+1", "0", "−1"], "site": "3 of 6", "place_angstrom": [0.36, 7.08, 5.94], "bonds_of_the_Si_that_was_there_in_r2scan": "O at 1.63, N at 1.72, N at 1.75, N at 1.76 Å", "the_host_cells_atoms_by_number_of_bonds_in_r2scan": {"N": {"2": 1, "3": 19}, "O": {"2": 49, "3": 1}, "Si": {"4": 40}}, "structure_before_relaxing_made_from_the_r2scan_host": {"lattice_angstrom": [[11.6, 0.267, -0.137], [0.267, 11.379, 0.111], [-0.137, 0.111, 11.269]], "positions_angstrom": {"N1": [10.66, 8.31, 9.76], "N2": [6.32, 10.65, 8.86], "N3": [9.03, 11.58, 1.66], "N4": [0.38, 2.73, 5.43], "N5": [5.75, 4.04, 0.46], "N6": [9.39, 2.13, 3.01], "N7": [0.46, 5.58, 5.05], "N8": [8.71, 9.1, 3.46], "N9": [8.63, 5.84, 7.69], "N10": [0.14, 0.65, 1.58], "N11": [6.67, 2.21, 2.33], "N12": [10.75, 4.31, 6.97], "N13": [6.75, 9.85, 6.01], "N14": [4.08, 11.04, 10.7], "N15": [3.14, 1.03, 8.37], "N16": [11.04, 7.17, 7.24], "N17": [11.23, 8.55, 4.75], "N18": [7.51, 11.49, 4.0], "N19": [1.23, 5.93, 2.29], "N20": [3.11, 2.29, 5.88], "O21": [8.53, 3.52, 9.01], "O22": [10.58, 6.41, 0.52], "O23": [11.06, 1.41, 7.45], "O24": [10.73, 4.4, 2.2], "O25": [3.9, 9.74, 8.29], "O26": [10.17, 6.84, 2.97], "O27": [8.75, 8.47, 7.62], "O28": [2.94, 11.08, 1.73], "O29": [3.9, 3.63, 8.17], "O30": [2.16, 3.85, 3.79], "O31": [10.66, 10.77, 3.22], "O32": [3.96, 5.94, 7.03], "O33": [4.07, 2.56, 1.99], "O34": [8.33, 3.08, 0.31], "O35": [1.47, 10.13, 3.6], "O36": [3.3, 7.2, 0.8], "O37": [1.34, 1.04, 10.48], "O38": [1.55, 10.59, 7.69], "O39": [4.62, 1.1, 4.02], "O40": [4.81, 9.13, 1.45], "O41": [5.85, 6.69, 0.59], "O42": [3.05, 4.59, 0.67], "O43": [1.83, 1.27, 3.64], "O44": [1.87, 7.54, 6.35], "O45": [5.56, 0.97, 6.52], "O46": [10.76, 10.06, 7.71], "O47": [6.25, 8.66, 4.02], "O48": [3.63, 11.07, 6.06], "O49": [3.56, 2.44, 10.71], "O50": [9.65, 4.41, 4.5], "O51": [1.16, 6.38, 10.83], "O52": [8.02, 4.45, 2.36], "O53": [11.61, 11.2, 5.51], "O54": [8.81, 10.16, 10.03], "O55": [7.75, 1.23, 9.98], "O56": [11.31, 10.87, 10.62], "O57": [6.25, 4.62, 7.84], "O58": [5.22, 0.18, 1.65], "O59": [1.4, 2.96, 7.97], "O60": [4.95, 8.57, 10.26], "O61": [7.26, 5.57, 10.06], "O62": [10.77, 5.58, 9.39], "O63": [6.6, 7.23, 6.44], "O64": [3.04, 6.22, 4.48], "O65": [4.67, 5.67, 9.63], "O66": [4.3, 8.2, 5.75], "O67": [10.1, 9.19, 1.02], "O68": [8.22, 11.56, 7.68], "O69": [10.29, 2.01, 10.48], "O70": [8.93, 7.15, 5.3], "Si71": [2.94, 1.07, 10.08], "Si72": [4.12, 3.39, 0.61], "Si73": [5.16, 1.51, 2.57], "Si74": [10.22, 0.91, 2.2], "Si75": [3.32, 6.95, 5.93], "Si76": [3.11, 10.95, 7.59], "Si77": [11.1, 5.98, 1.97], "Si78": [7.33, 9.91, 4.32], "Si79": [1.48, 0.11, 2.59], "Si80": [4.7, 5.01, 8.13], "Si81": [7.89, 1.13, 2.8], "Si82": [7.65, 4.85, 8.64], "Si83": [8.73, 2.47, 10.25], "Si84": [4.25, 1.02, 5.56], "Si85": [11.66, 11.25, 7.12], "Si86": [5.82, 5.58, 10.8], "Si87": [10.34, 5.67, 7.84], "Si88": [4.74, 7.85, 0.46], "Si89": [5.88, 8.44, 5.6], "Si90": [10.32, 8.54, 8.07], "Si91": [9.41, 10.02, 2.23], "Si92": [8.19, 7.19, 6.76], "Si93": [10.2, 9.68, 10.7], "Si94": [9.71, 7.88, 4.1], "Si95": [9.41, 3.85, 3.0], "Si96": [1.88, 2.52, 4.67], "Si97": [2.24, 5.98, 0.85], "Si98": [0.07, 2.6, 7.14], "Si99": [2.92, 2.53, 7.57], "Si100": [11.06, 4.46, 5.28], "Si101": [11.49, 0.99, 10.96], "Si102": [11.18, 6.78, 10.39], "Si103": [7.14, 3.5, 1.34], "Si104": [1.76, 5.41, 3.88], "Si105": [6.72, 11.09, 7.17], "Si106": [4.88, 10.02, 9.55], "Si107": [7.88, 11.23, 9.26], "Si108": [11.73, 10.12, 4.33], "Si109": [4.36, 10.63, 1.11], "Zr110": [0.36, 7.08, 5.94]}}, "gap_in_hse06_ev": 5.06, "gap_in_r2scan_ev": 4.09, "levels": [{"charges": "+1/0", "above_valence_edge_in_hse06_ev": 0.31, "below_conduction_edge_in_hse06_ev": 4.75, "above_valence_edge_in_r2scan_ev": -0.28, "notes_on_hse06": ["Here a carrier lies mainly on the film's atoms beyond the defect's first neighbours at charge +1, in a trap that the film has anyway or that the defect made."]}, {"charges": "0/−1", "above_valence_edge_in_hse06_ev": 3.32, "below_conduction_edge_in_hse06_ev": 1.74, "above_valence_edge_in_r2scan_ev": 2.51, "notes_on_hse06": ["Here a carrier lies mainly on the film's atoms beyond the defect's first neighbours at charge −1, in a trap that the film has anyway or that the defect made."]}], "vertical_levels": [{"from_charge": "0", "to_charge": "−1", "above_valence_edge_in_hse06_ev": 5.22, "below_conduction_edge_in_hse06_ev": -0.15, "notes_on_hse06": ["Here it lies within the conduction band."]}], "states_in_hse06": [{"charge": "+1", "unpaired_electrons": 1, "carriers": "some trapped elsewhere in the film", "lowest_of_the_charges_tried_at_fermi_levels": "below 0.31 eV", "formation_energy_in_r2scan_ev": 0.31, "correction_included_in_hse06_ev": 0.49, "bonds_of_the_added_Zr": "O at 1.95, N at 1.99, N at 2.05, N at 2.08, O at 2.58 Å", "atoms_with_most_spin": [{"atom": "N18", "spin": 0.81, "from_the_added_atom_angstrom": 6.5, "bonds": "Si at 1.68, Si at 1.69 Å"}], "unpaired_electrons_tried_in_either_method": [1], "starts": {"HSE06": 3, "r²SCAN": 14}, "largest_force_ev_per_angstrom": 0.018, "relaxed_positions_of_atoms_that_moved_over_0.15_angstrom": {"N7": [0.35, 5.42, 4.91], "N16": [10.98, 7.15, 7.42], "N17": [11.23, 8.72, 4.65], "N18": [7.62, 11.46, 3.9], "O30": [2.34, 3.91, 3.89], "O32": [4.3, 5.71, 6.8], "O35": [1.43, 10.32, 3.7], "O38": [1.57, 10.56, 7.42], "O39": [4.77, 1.13, 4.04], "O43": [1.93, 1.39, 3.56], "O44": [2.29, 7.42, 7.0], "O53": [11.36, 11.31, 5.53], "O57": [6.36, 4.42, 7.87], "O64": [2.72, 6.43, 4.68], "Si75": [3.49, 6.89, 6.08], "Si80": [4.83, 4.88, 8.07], "Si81": [7.88, 1.22, 2.67], "Si108": [11.65, 10.3, 4.33], "Zr110": [0.63, 7.11, 6.03]}}, {"charge": "0", "unpaired_electrons": 0, "lowest_of_the_charges_tried_at_fermi_levels": "above 0.31 eV and below 3.32 eV", "formation_energy_in_r2scan_ev": 0.03, "bonds_of_the_added_Zr": "O at 1.94, N at 1.99, N at 2.04, N at 2.07, O at 2.65 Å", "unpaired_electrons_tried_in_either_method": [0], "starts": {"HSE06": 1, "r²SCAN": 8}, "largest_force_ev_per_angstrom": 0.023, "relaxed_positions_of_atoms_that_moved_over_0.15_angstrom": {"N7": [0.38, 5.42, 4.92], "N16": [11.0, 7.16, 7.46], "N17": [11.26, 8.72, 4.64], "O30": [2.35, 3.9, 3.89], "O31": [10.63, 10.91, 3.18], "O32": [4.28, 5.74, 6.82], "O35": [1.44, 10.31, 3.66], "O38": [1.57, 10.55, 7.52], "O43": [1.88, 1.4, 3.57], "O44": [2.29, 7.46, 6.94], "O53": [11.44, 11.3, 5.54], "O57": [6.35, 4.43, 7.86], "O64": [2.76, 6.43, 4.65], "O70": [9.08, 7.23, 5.35], "Si75": [3.51, 6.92, 6.06], "Si80": [4.82, 4.89, 8.08], "Si108": [11.67, 10.3, 4.31], "Zr110": [0.61, 7.12, 6.03]}}, {"charge": "−1", "unpaired_electrons": 1, "carriers": "some trapped elsewhere in the film", "lowest_of_the_charges_tried_at_fermi_levels": "above 3.32 eV", "formation_energy_in_r2scan_ev": 2.54, "correction_included_in_hse06_ev": 0.14, "bonds_of_the_added_Zr": "O at 1.95, N at 2.00, N at 2.05, N at 2.05, O at 2.67 Å", "atoms_with_most_spin": [{"atom": "Si91", "spin": 0.67, "from_the_added_atom_angstrom": 5.8, "bonds": "O at 1.65, N at 1.72, N at 1.74 Å"}], "other_minima": [{"uncorrected_energy_over_this_in_hse06_ev": 0.65, "unpaired_electrons": 1, "carriers": "on or beside the defect"}], "unpaired_electrons_tried_in_either_method": [1], "starts": {"HSE06": 3, "r²SCAN": 8}, "largest_force_ev_per_angstrom": 0.013, "relaxed_positions_of_atoms_that_moved_over_0.15_angstrom": {"N7": [0.34, 5.42, 4.92], "N8": [8.77, 9.38, 3.47], "N16": [10.97, 7.11, 7.41], "N17": [11.24, 8.81, 4.64], "N18": [7.17, 11.62, 3.71], "O24": [10.66, 4.52, 2.28], "O26": [10.15, 7.03, 2.96], "O31": [10.78, 11.43, 3.79], "O32": [4.24, 5.84, 6.87], "O33": [4.21, 2.42, 2.07], "O36": [3.26, 7.1, 0.68], "O38": [1.6, 10.56, 8.18], "O39": [4.46, 0.95, 4.04], "O40": [4.63, 9.06, 1.46], "O42": [3.06, 4.48, 0.81], "O44": [2.25, 7.59, 6.86], "O48": [3.49, 11.03, 6.16], "O51": [1.12, 6.18, 10.83], "O53": [12.27, 11.01, 5.76], "O54": [8.93, 10.21, 9.93], "O57": [6.27, 4.44, 7.87], "O62": [10.63, 5.51, 9.47], "O63": [6.7, 7.27, 6.33], "O64": [2.75, 6.39, 4.65], "O66": [4.43, 8.18, 5.62], "O70": [9.06, 7.34, 5.3], "Si72": [4.17, 3.29, 0.73], "Si73": [5.35, 1.29, 2.7], "Si74": [10.26, 0.93, 2.34], "Si75": [3.48, 6.97, 6.03], "Si78": [7.31, 10.05, 4.21], "Si85": [11.82, 11.15, 7.29], "Si89": [5.99, 8.48, 5.5], "Si91": [8.8, 9.92, 1.81], "Si94": [9.76, 8.14, 4.06], "Si108": [11.82, 10.36, 4.36], "Zr110": [0.56, 7.16, 5.98]}}], "notes_on_the_results": {"warnings": ["HSE06 often shares a hole between two O in silica, as at five of our six sites of Al there, where spin resonance finds it on one."]}}